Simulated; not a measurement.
{"formula": "CdCoGe2O6", "space_group": "C2/c", "property": "relaxed structure and formation energy", "method": {"name": "r²SCAN+U (U = 2.3 eV on Co)", "program": "dft", "known_error": "On oxides and halides with a U in our tests, it missed measured formation enthalpies by 0.03 eV per atom and volumes by 1% on average. Its competing phases and elements may have used any of our builds. Put on one zero, their energies agreed within 0.13 meV per atom in nine of ten, but about one magnetic run in fifty ended in another state."}, "notes": ["A learned potential took the relaxation's first steps, and DFT finished it. No distortion of lower symmetry was looked for, except any that an order of spins or orbitals brings, so the crystal may be unstable against one.", "The hull is built from a list of measured and predicted phases of these elements, in the same method. Most of those were relaxed by a learned potential and then loosely by DFT, which in a few left the potential's cell as it was.", "The energies of the metals with a U, and of O₂, F₂ and Cl₂, each have a shift that is fitted to measured formation enthalpies.", "A label such as O1 counts that element's sites, in the structure's order.", "The formation energy is relative to hcp Cd, Co's fitted energy, diamond Ge and O₂'s fitted energy.", "Our list of phases has no other structure of this formula, so none was compared.", "Its gap is called direct or indirect in the zone of the magnetic cell, which is twice as large as the crystal's primitive cell and folds its bands.", "In our tests on oxides, the gap in r²SCAN with a U missed measured ones by 0.5 eV on average, and was about as often too wide as too narrow.", "r²SCAN+U can choose the wrong magnetic order, or give one to a crystal that really has none."], "caution": "Some of these results are doubtful; see the notes after them.", "structure": {"cell": {"a": 9.976, "b": 9.165, "c": 5.359, "beta": 103.3}, "sites": [["Cd", "4e", 0, 0.2133, 0.25], ["Co", "4e", 0, 0.5924, 0.25], ["Ge", "8f", 0.2077, 0.0939, 0.784], ["O", "8f", 0.1136, 0.4144, 0.1316], ["O", "8f", 0.1282, 0.2501, 0.6448], ["O", "8f", 0.1426, 0.0506, 0.0607]], "relaxed_in": "r²SCAN+U (U = 2.3 eV on Co)", "before_relaxation": {"source": "a calculated one from the Alexandria database", "space_group": "C2/c", "cell": {"a": 10.108, "b": 9.295, "c": 5.429, "beta": 103.68}, "sites": [["Cd", "4e", 0, 0.2143, 0.25], ["Co", "4e", 0, 0.5934, 0.25], ["Ge", "8f", 0.2081, 0.0937, 0.7849], ["O", "8f", 0.1129, 0.4154, 0.1297], ["O", "8f", 0.1281, 0.2497, 0.6465], ["O", "8f", 0.1428, 0.0504, 0.0607]]}}, "values": {"formation_energy_eV_per_atom": -1.707, "energy_above_hull_meV_per_atom": 4, "band_gap_eV": 1.74, "gap_is_direct": true, "least_direct_gap_eV": 1.74, "density_g_per_cm3": 5.75, "volume_Å3_per_atom": 11.92, "magnetic_order": "antiferromagnetic", "kind_of_order_is_decided_in_this_method": true, "net_moment_μB_per_formula_unit": 0.0, "dimensions_of_bonding": 3, "is_polar": false, "nearest_neighbours_Å": {"Ge–O": 1.72, "Co–O": 2.09, "Cd–O": 2.23}, "neighbours": {"Cd": "6 O (2 at 2.23, 2 at 2.33 and 2 at 2.44 Å) [CdO₆ octahedron, angles 75 to 105°]", "Co": "6 O (2 at 2.09, 2 at 2.10 and 2 at 2.16 Å) [CoO₆ octahedron, angles 82 to 94°]", "Ge": "4 O (1 at 1.72, 1 at 1.74 and 2 at 1.80 Å) [GeO₄ tetrahedron, angles 104 to 119°]", "O1": "1 Ge at 1.74 Å, 2 Co at 2.10 and 2.16 Å and 1 Cd at 2.33 Å", "O2": "1 Ge at 1.72 Å, 1 Co at 2.09 Å and 1 Cd at 2.23 Å", "O3": "2 Ge at 1.80 Å (125° apart) and 1 Cd at 2.44 Å"}, "shortest_distances_of_other_pairs_Å": {"Co–Co": 3.17, "Ge–Ge": 3.18, "Cd–Co": 3.22, "Cd–Ge": 3.31, "Co–Ge": 3.37}, "lowest_mixture_of_other_formulas": [{"formula": "Cd2Ge3O8", "space_group": "C2/m", "share_of_atoms": 0.65, "formation_energy_eV_per_atom": -1.778, "structure_is_from": "Alexandria"}, {"formula": "Co2GeO4", "space_group": "Fd-3m", "share_of_atoms": 0.35, "formation_energy_eV_per_atom": -1.586, "structure_is_from": "the Materials Project"}], "energy_above_that_mixture_meV_per_atom": 4}, "notes_on_the_results": {"notes": ["Through its 6 O, Cd shares edges with 3 Co, and corners with 8 Ge. Through its 6 O, Co shares edges with 3 Cd and 2 Co, and corners with 6 Ge. Through its 4 O, Ge shares corners with 4 Cd, 3 Co and 2 Ge (Ge–O–Ge 125°).", "Occupations of the d shells' natural orbitals, out of 1 for each spin, with U = 2.3 eV on Co: Co, majority 1.00 × 3, 0.99 × 2 and minority 1.00, 0.99, 0.11, 0.10, 0.03.", "The electrons with a U may settle in several states, and this is the lowest that a search found in this cell."]}, "run_times": {"relaxation_and_ground_state": ["The learned potential PET-OMat, first guess at the structure, which DFT may not use (20 atoms): 7 s on 4 vCPUs (AMD EPYC).", "r²SCAN+U single point, 11 runs: from 8 s (20 atoms, 40 k-points, light settings) to 59 s (40 atoms, 12 k-points, spin-polarised, light settings) on 4 vCPUs, summing to 5.0 min.", "r²SCAN+U single point, 11 runs (spin-polarised): from 10 s (40 atoms, 20 k-points, light settings) to 49 s (20 atoms, 160 k-points) on 16 vCPUs, summing to 4.6 min.", "r²SCAN+U search for the lowest filling of the orbitals, 2 runs (spin-polarised, light settings): 43 s (40 atoms, 6 k-points) and 2.1 min (20 atoms, 12 k-points) on 4 vCPUs (Intel Xeon).", "r²SCAN+U relaxation (20 atoms, 40 k-points, spin-polarised, 7 steps): 14 s on 16 vCPUs (Intel Xeon).", "r²SCAN+U single point with band energies, 3 runs (40 atoms, 80 k-points, spin-polarised): from 34 s (bands at 58 k-points) to 72 s (bands at 21 k-points) on 16 vCPUs, summing to 2.5 min.", "Together these used 2.5 vCPU-hours."]}}